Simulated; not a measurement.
{"formula": "Mn3Al2B2", "space_group": "Cmmm", "property": "surface energy and work function", "of": {"face": "(0 1 0)", "terminations": ["Mn, with Al at 1.47 Å beneath it as cut", "Al, with Mn at 1.58 Å beneath it as cut"]}, "method": {"name": "r²SCAN on a slab", "program": "dft", "known_error": "In our r²SCAN tests on four faces of Fe and Ni, work functions were 0.25 to 1.0 eV too low, and Fe's mean surface energy matched measurement; other magnets' are untested."}, "notes": ["The slab was started in the crystal's magnetic order, and no other was tried at the face.", "The surface stress is rough: in our test on one face of a metal, it went from 0.8 to 1.9 N/m with the mesh and the thickness.", "The moments are sizes, for each element's outermost atoms, however deep those lie. Each is within a sphere whose radius is about 0.4 of its atom's shortest bond, so a change in that bond at the face changes the value by that alone.", "The cut breaks 44.3 Mn–Al (2.59 Å), 11.1 Al–Al (2.95 Å) and 11.1 Mn–Mn (3.06 Å) bonds per nm², for the two new faces together.", "The slab's two sides differ, so its energy and stress are their means, and any pair of numbers is in the order of the terminations.", "The slab is bare and stoichiometric. A learned potential (PET-OMat) chose its cut and starting positions, from which r²SCAN relaxed it, with its middle held. A reconstruction may have been missed, and no other thickness was tried.", "The remaining notes are on the crystal's structure and ground state.", "r²SCAN can give a metal moments that are too large, or that the real one lacks, and can choose the wrong order."], "values": {"mean_surface_energy_J_per_m2": 1.89, "work_function_eV": [3.81, 3.85], "mean_tensile_surface_stress_averaged_over_directions_N_per_m": 3.0, "outer_atoms_move_out_from_slab_middle_A": [{"Mn": 0.14}, {"Al": -0.02}], "moment_within_spheres_of_topmost_atoms_μB": [{"Mn": 3.88}, {"Mn": 2.72}], "their_moment_within_spheres_in_the_crystal_μB": [{"Mn": 2.97}, {"Mn": 2.75}]}, "structure": {"cell": {"a": 2.958, "b": 16.935, "c": 3.052}, "sites": [["Mn", "2a", 0, 0, 0], ["Mn", "4i", 0, 0.1805, 0], ["Al", "4j", 0, 0.413, 0.5], ["B", "4j", 0, 0.2774, 0.5]], "relaxed_in": "r²SCAN", "starting_structure": "a calculated one from the Alexandria database", "slab": {"atoms": 28, "thickness_A": 16.9, "surface_cell": {"a": 2.96, "b": 6.1, "gamma": 90.0}}}, "ground_state": {"method": "r²SCAN", "program": "dft", "energy_above_hull_meV_per_atom": 33, "magnetic_order": "antiferromagnetic"}, "notes_on_the_results": {"notes": ["Another cut of this face gives 1.8 J/m², as the mean of its two sides.", "Another cut of this face gives 1.8 J/m²."]}, "run_times": {"this_property": ["The learned potential PET-OMat, first guess at the structure, which DFT may not use (14 atoms): 8 s on 4 vCPUs (AMD EPYC).", "The learned potential PET-OMat, screening and relaxations of candidate slabs, 4 runs: from 67 s (at most 96 atoms, 1 face) to 2.5 min (at most 96 atoms, 11 faces) on 16 vCPUs, summing to 7.2 min.", "r²SCAN relaxation in a fixed cell, 6 runs (spin-polarised, cell with vacuum): from 43 s (28 atoms, 78 k-points, 4 steps) to 2.5 min (84 atoms, 26 k-points, 6 steps) on 16 vCPUs (AMD EPYC), summing to 9.8 min.", "r²SCAN single point, 11 runs (spin-polarised): from 33 s (14 atoms, 1,368 k-points) to 2.6 min (84 atoms, 57 k-points, cell with vacuum) on 16 vCPUs (AMD EPYC), summing to 17 min.", "Together these used 9.0 vCPU-hours.", "These runs were for 6 cuts of its faces together."]}}